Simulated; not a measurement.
{"formula": "BaFeRuP2", "space_group": "I-4m2", "property": "magnetocrystalline anisotropy and orbital moments", "method": {"name": "r²SCAN with spin–orbit coupling, in the projected form, by second variation, summed by tetrahedra", "program": "dft", "known_error": "On 20 ferromagnetic metals in our tests, given their measured structures and orders, it had the measured easy direction for 16 and the anisotropy constant within a factor of two for 10, but another order can reverse its sign. r²SCAN has no unique form for spins that can tilt. On 60 random magnets with small cells, in the DFT code but with smearing, older PAW data and coarser k-meshes, the spin–orbit part in its multicollinear form, which we trust less, differed from the projected form's by a median of 21%, and had the other sign for 6. In the projected form, second variation came within 10% of self-consistent runs for 56 of the 58 of those that had both."}, "notes": ["In the calculated order, spins are opposed in all of the Fe–Fe pairs at 3.92 Å and in none at 5.55 Å. The real crystal's pattern can be another.", "The anisotropy is for 0 K, and includes the dipolar energy. We haven't tested the orbital moments against measurements.", "The remaining notes are on the crystal's structure and ground state.", "r²SCAN puts the magnetic metals Cr, Fe and Co too low in energy beside many of their compounds, so one that has been made can seem unstable, most of all where that element is among its competing phases.", "r²SCAN can give a metal moments that are too large, or that the real one lacks, and can choose the wrong order."], "values": {"anisotropy_constant_MJ_per_m3": 0.13, "anisotropy_energy_meV_per_magnetic_atom": 0.079, "easy_axis": "[1 −1 0]", "hard_axis": "c", "direction_is_clear_of_the_k_point_error": true, "orbital_moments_μB": {"spins along [1 −1 0]": {"Fe": 0.062}, "spins along [110]": {"Fe": 0.062}}}, "structure": {"cell": {"a": 3.921, "c": 12.603}, "sites": [["Ba", "2a", 0, 0, 0], ["Fe", "2c", 0, 0.5, 0.25], ["Ru", "2d", 0, 0.5, 0.75], ["P", "4e", 0, 0, 0.3453]], "relaxed_in": "r²SCAN", "starting_structure": "a calculated one from the Alexandria database"}, "ground_state": {"method": "r²SCAN", "program": "dft", "energy_above_hull_meV_per_atom": 48, "magnetic_order": "antiferromagnetic"}, "notes_on_the_results": {"notes": ["Spin–orbit coupling is added to the collinear state by second variation. In r²SCAN the spin moments within atomic spheres are Fe ±2.23 μB.", "The easiest direction is [1 −1 0]. Spins along [110] cost 0.079 meV per magnetic atom more, and along c, the hardest, 0.200. The barrier between the first two is K = 0.130 MJ/m³, to within about 0.038 from the k-points and how they are summed. The order has less symmetry than the crystal, and this is for the domain whose spins are reversed by the shortest step along [1 −1 1] and kept by that along [111].", "In meV per magnetic atom, the energy along [110] less that along [1 −1 0] is made of +0.071 from spin–orbit coupling in second variation with smearing, +0.008 from removing the smearing and −0.001 from the dipolar fields between the atoms (without a sample's shape). Half the change in each element's spin–orbit energy is Ba +0.010, Fe −0.004, Ru +0.048, P +0.012. That splits what two elements cause together equally between them, and would add up to the first part if second order were exact.", "Orbital moments are means over a site's atoms, projected on orthogonalised (Löwdin) atomic orbitals, in second variation, and positive where parallel to the atom's spin.", "The dipolar part is summed over the spin density of the run without spin–orbit coupling. It leaves out each atom's field on itself, taking an atom to be all the points that lie nearest to it.", "In its projected form, r²SCAN sees the spin density only along the direction that is being tested, so a tilt of the spins away from that direction has no exchange field.", "The finest k-mesh has 2,400 points. The directions' energies are summed on it by tetrahedra, which have no smearing but converge more slowly with the k-mesh. The density, the spin and orbital moments and the elements' shares have a Gaussian smearing of 0.1 eV. The PAW data and the cutoff, of 561 eV, are the defaults of the DFT code."]}, "run_times": {"this_property": ["r²SCAN single point (10 atoms, 300 k-points, spin-polarised): 57 s on 4 vCPUs (Intel Xeon).", "NumPy and SciPy, dipolar sum over the spin density: 7 s on 4 vCPUs (Intel Xeon).", "r²SCAN single point with force-theorem magnetic anisotropy, continued from the converged state (10 atoms, 300 k-points, 2,400-point k-mesh for the non-self-consistent bands, spin-polarised): 11 min on 4 vCPUs (Intel Xeon).", "Together these used 47 vCPU-minutes."]}}